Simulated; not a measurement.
{"formula": "K3VO2(SO4)2", "space_group": "P2_1", "property": "refractive index and optical absorption", "method": {"name": "r²SCAN by independent particles, moved to HSE06's gap, without excitons, local fields, phonons or spin–orbit coupling", "program": "dft", "known_error": "In our tests on 54 crystals with direct gaps over 1.2 eV, it missed the refractive index measured below the gap by 3% on average, while Abbe numbers were about a quarter too high, and absorption near the edge was often only half the measured."}, "notes": ["The onsets share the error of HSE06's gap. In our tests on 35 oxides of early transition metals to which it gave over 4 eV, HSE06's gap was always wider than the measured one, mostly an edge of absorption, by 1.0 eV on average.", "Coordinates of k are in the reciprocal axes of the conventional cell.", "The remaining notes are on the crystal's structure and ground state.", "In a chromate or an alkali metal's vanadate, the gap in r²SCAN can be too wide, as four were by 15 to 23% in our tests."], "structure": {"cell": {"a": 7.369, "b": 7.23, "c": 10.007, "beta": 104.27}, "sites": [["K", "2a", 0.0128, 0, 0.2333], ["K", "2a", 0.2856, 0.5651, 0.4508], ["K", "2a", 0.4157, 0.2628, 0.0901], ["V", "2a", 0.2497, -0.0112, 0.6462], ["S", "2a", 0.0525, 0.9662, 0.8452], ["S", "2a", 0.4642, 0.2995, 0.7537], ["O", "2a", 0.0572, 0.1334, 0.7586], ["O", "2a", 0.0788, 0.9517, 0.5121], ["O", "2a", 0.1198, 0.0033, 0.9912], ["O", "2a", 0.1294, 0.3751, 0.1923], ["O", "2a", 0.1938, 0.8403, 0.7964], ["O", "2a", 0.3268, 0.2379, 0.6162], ["O", "2a", 0.3611, 0.8499, 0.2794], ["O", "2a", 0.3783, 0.4535, 0.81], ["O", "2a", 0.4224, 0.8598, 0.6267], ["O", "2a", 0.4768, 0.1321, 0.8406]], "relaxed_in": "r²SCAN", "starting_structure": "a calculated one from the Materials Project"}, "values": {"refractive_index_at_long_wavelengths": 1.61, "electronic_permittivity": 2.59, "refractive_index_at_589_nm": 1.63, "refractive_index_at_589_nm_by_polarisation": {"along b": 1.6, "at 10° from c": 1.6, "nearly perpendicular to the bc plane": 1.68}, "birefringence_at_long_wavelengths": 0.075, "birefringence_at_589_nm": 0.082, "abbe_number": 40, "onset_of_direct_absorption_at_1_per_μm_eV": 5.26, "onset_above_band_gap_eV": 0.0, "onset_of_direct_absorption_at_10_per_μm_eV": 5.41, "direct_absorption_at_589_nm_per_μm": 0, "efficiency_of_an_ideal_solar_cell_0.5_μm_thick_by_direct_absorption_percent": 0.0}, "ground_state": {"method": "r²SCAN", "program": "dft", "energy_above_hull_meV_per_atom": 7, "magnetic_order": "none"}, "notes_on_the_results": {"notes": ["Every transition is moved up by 1.36 eV, which makes the least direct gap 5.26 eV, as in HSE06. That is also its band gap.", "The transition across r²SCAN's least direct gap, at the zone-boundary point k = (0.5, 0, −0.5), is weak: its Kane energy 2|p|²/m is 0.03 eV, as a mean over polarisations. Several states lie at each end, and the Kane energy is summed over those at one end. The first transition at that point whose mean Kane energy is 1 eV or more lies 1.62 eV higher.", "Some polarisation reaches 1 per μm at 5.26 eV, and at 5.40 eV all of them do, a spread of 0.14 eV. The first polarisation lies along b and the last at 27° from c, 90° apart. In between, the strongest absorption falls back to 1.0 per μm, at 5.34 eV.", "Up to 12 eV, the mean ε₂, smoothed, has 8 peaks, of which the lowest in energy and the most prominent are 1.9 at 5.6 eV, 2.4 at 6.9 eV, 2.1 at 7.7 eV and 1.7 at 8.7 eV."]}, "run_times": {"this_property": ["HSE06 single point with band energies (32 atoms, 12 k-points, bands at 8 k-points): 75 s on 16 vCPUs (AMD EPYC).", "r²SCAN single point with independent-particle optics, 2 runs (32 atoms, 36 k-points): 29 s (1 k-point for the optics, 69 empty bands) and 5.3 min (116 empty bands) on 16 vCPUs (AMD EPYC).", "Together these used 1.9 vCPU-hours."]}}